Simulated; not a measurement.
{"formula": "HfTa5Mo6", "space_group": "Immm", "property": "relaxed structure and formation energy", "method": {"name": "r²SCAN", "program": "dft", "known_error": "On alloys and other crystals with few anions or none in our tests, it missed measured formation enthalpies by 0.05 eV per atom and volumes by 1.5% on average. Its competing phases and elements may have used any of our builds. Put on one zero, their energies agreed within 0.13 meV per atom in nine of ten, but about one magnetic run in fifty ended in another state."}, "notes": ["A learned potential took the relaxation's first steps, and DFT finished it. No distortion of lower symmetry was looked for, except any that an order of spins or orbitals brings, so the crystal may be unstable against one.", "The values with spin–orbit coupling rest on a further run, with no atom moved. All the others leave it out.", "The hull is built from a list of measured and predicted phases of these elements, in the same method. Most of those were relaxed by a learned potential and then loosely by DFT, which in a few left the potential's cell as it was.", "In our tests the cohesive energies of 22 transition metals missed by 0.4 eV per atom on average, and a compound carries its elements' errors in proportion.", "The states at the Fermi level are averaged over about 0.1 eV.", "A label such as Ta1 counts that element's sites, in the structure's order.", "The formation energy is relative to hcp Hf, bcc Ta and bcc Mo.", "Our list of phases has no other structure of this formula, so none was compared."], "structure": {"cell": {"a": 4.566, "b": 6.462, "c": 13.703}, "sites": [["Hf", "2a", 0, 0, 0], ["Ta", "2d", 0.5, 0, 0.5], ["Ta", "4i", 0, 0, 0.3331], ["Ta", "4j", 0.5, 0, 0.1667], ["Mo", "4h", 0, 0.245, 0.5], ["Mo", "8l", 0, 0.2524, 0.1686]], "relaxed_in": "r²SCAN", "before_relaxation": {"source": "a calculated one from the Alexandria database", "space_group": "Immm", "cell": {"a": 4.601, "b": 6.485, "c": 13.724}, "sites": [["Hf", "2a", 0, 0, 0], ["Ta", "2d", 0.5, 0, 0.5], ["Ta", "4i", 0, 0, 0.333], ["Ta", "4j", 0.5, 0, 0.1667], ["Mo", "4h", 0, 0.2453, 0.5], ["Mo", "8l", 0, 0.2523, 0.1685]]}}, "values": {"formation_energy_eV_per_atom": -0.15, "energy_above_hull_meV_per_atom": 36, "cohesive_energy_eV_per_atom": 6.81, "band_gap_eV": 0.0, "states_at_fermi_level_per_eV_per_atom": 0.84, "unenhanced_sommerfeld_coefficient_mJ_per_K2_per_mol_of_atoms": 1.97, "density_g_per_cm3": 13.63, "volume_Å3_per_atom": 16.85, "magnetic_order": "none", "formation_energy_with_spin_orbit_eV_per_atom": -0.157, "band_gap_with_spin_orbit_eV": 0.0, "states_at_fermi_level_with_spin_orbit_per_eV_per_atom": 0.84, "dimensions_of_bonding": 3, "is_polar": false, "nearest_neighbours_Å": {"Ta–Mo": 2.77, "Hf–Mo": 2.82}, "neighbours": {"Hf": "8 Mo (4 at 2.82 and 4 at 2.83 Å) and 6 Ta at 3.23 Å", "Ta1": "8 Mo (4 at 2.78 and 4 at 2.81 Å), 2 Hf at 3.23 Å and 4 Ta at 3.23 Å", "Ta2": "8 Mo (4 at 2.78 and 4 at 2.79 Å) and 6 Ta at 3.23 Å", "Ta3": "8 Mo (2 at 2.77, 4 at 2.81 and 2 at 2.82 Å), 4 Ta at 3.23 Å and 2 Hf at 3.23 Å", "Mo1": "6 Ta (4 at 2.78 and 2 at 2.82 Å), 2 Hf at 2.82 Å and 6 Mo (1 at 3.17, 4 at 3.25 and 1 at 3.30 Å)", "Mo2": "7 Ta at 2.77 to 2.81 Å, 1 Hf at 2.83 Å and 6 Mo at 3.19 to 3.26 Å"}, "lowest_mixture_of_other_formulas": [{"formula": "TaMo", "space_group": "Pm-3m", "share_of_atoms": 0.833, "formation_energy_eV_per_atom": -0.199, "structure_is_from": "OQMD"}, {"formula": "HfMo2", "space_group": "Fd-3m", "share_of_atoms": 0.125, "formation_energy_eV_per_atom": -0.166, "structure_is_from": "the Materials Project"}, {"formula": "Hf", "share_of_atoms": 0.042}], "energy_above_that_mixture_meV_per_atom": 36}, "notes_on_the_results": {"notes": ["The relaxed crystal is itself among the listed phases, one from Alexandria.", "No lower state came from starting with parallel or opposed spins."]}, "run_times": {"relaxation_and_ground_state": ["The learned potential PET-MAD, first guess at the structure, which DFT may not use (12 atoms): 15 s on 4 vCPUs (AMD EPYC).", "r²SCAN single point, 11 runs: from 9 s (12 atoms, 160 k-points, light settings) to 66 s (24 atoms, 80 k-points, spin-polarised, light settings) on 4 vCPUs, summing to 5.2 min.", "r²SCAN relaxation, 2 runs (12 atoms): 19 s (192 k-points, 5 steps) and 34 s (480 k-points, 4 steps) on 4 vCPUs.", "r²SCAN single point with band energies (12 atoms, 240 k-points, bands at 194 k-points): 68 s on 4 vCPUs (Intel Xeon Platinum 8488C).", "r²SCAN single point with density of states (12 atoms, 135 k-points, 1,080-point k-mesh for the density of states): 18 s on 4 vCPUs (AMD EPYC 9R45).", "r²SCAN+SOC single point with density of states (12 atoms, 135 k-points, 1,080-point k-mesh for the density of states): 4 s on one H100 GPU.", "Together these used 31 vCPU-minutes and 4 s of an H100."]}}